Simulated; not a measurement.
{"formula": "La4GdSe5", "space_group": "R-3m", "property": "Mössbauer parameters", "of": {"nucleus": "155Gd"}, "method": {"name": "r²SCAN+rVV10", "program": "dft", "known_error": "In our tests its isomer shifts missed 17 measured ones by 0.02 mm/s on average, of a range of 0.7."}, "notes": ["The parameters are for atoms at rest. Velocities are for the γ ray of 86.5 keV. The coupling is eQVzz, for the ground level's tabulated quadrupole moment Q of +1270 mb (Stone, IAEA, INDC(NDS)-0833, 2021).", "The isomer shift is against a source in SmPd₃, from the density at the nucleus by a straight line that is fitted to the measured shifts of 17 sites. Thirteen of those sites are in closely related silicides, and none is in an oxide. In our tests on three metals, Vzz was 0.4 to 1.6 times the measured one.", "Spin–orbit coupling is left out, which can move the gradients at and beside Gd. In our tests it moved some heavy elements' by next to nothing, and Bi's in Bi₂Se₃ by over half.", "The gradients are those of the magnetic state, whose order, uneven filling of the orbitals or slight distortion can give a site a gradient or an asymmetry that the structure's symmetry forbids.", "The line was fitted to shifts from +0.02 to +0.7 mm/s, so one outside that range may be further off."], "caution": "The crystal's structure or ground state is in some doubt; see the notes after the results.", "values": {"sites": {"Gd": {"isomer_shift_mm_per_s": 0.72, "quadrupole_coupling_mm_per_s": 0.62, "Vzz_1e21_V_per_m2": 1.4, "asymmetry": 0.4, "Vzz_axis": "at 54° to its shortest bond (to Se)"}}}, "structure": {"cell": {"a": 4.251, "c": 52.392}, "sites": [["La", "6c", 0, 0, 0.2007], ["La", "6c", 0, 0, 0.3982], ["Gd", "3a", 0, 0, 0], ["Se", "3b", 0, 0, 0.5], ["Se", "6c", 0, 0, 0.0987], ["Se", "6c", 0, 0, 0.303]], "relaxed_in": "r²SCAN+rVV10", "starting_structure": "a guess, made by putting other elements into another crystal's structure, and relaxing or resizing it with learned potentials"}, "ground_state": {"method": "r²SCAN+rVV10", "program": "dft", "energy_above_hull_meV_per_atom": 6, "magnetic_order": "antiferromagnetic"}, "notes_on_the_results": {"notes": ["No hyperfine field is given, since in our tests at Eu and Gd its contact part was 3 to 8 times the whole measured field.", "The remaining notes are on the crystal's structure and ground state.", "r²SCAN+rVV10 can choose the wrong magnetic order in a metal."]}, "run_times": {"this_property": ["r²SCAN+rVV10 single point with electric field gradients, 2 runs (20 atoms, spin-polarised): 2.6 min (168 k-points) and 4.6 min (378 k-points) on 16 vCPUs (Intel Xeon)."]}}